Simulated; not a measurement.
{"material": "amorphous Si₈₇B₁₃ oxynitride with 28% N", "family": "silicate glasses and oxynitrides", "design": {"base": "Si", "second": "B", "second_percent": 13, "third": null, "third_percent": 0, "fourth": null, "fourth_percent": 0, "nitrogen": 28}, "nominal_atomic_percent": {"B": 4.82, "N": 17.62, "O": 45.31, "Si": 32.25}, "method": "The learned potential PET-MAD-S 1.6 cooled 6 melts of about 98 atoms (starting temperature 4100 to 4500 K) at 110 to 120 K/ps, with its pressure corrected to DFT's, to 45% of their starting temperature, and then to 300 K in a few ps. r²SCAN+rVV10 then relaxed each glass's atoms and volume at 0 K. Springs kept the hot anions from pairing. So fast a quench leaves more disorder than a real glass has, and the composition may really crystallise or unmix. VASP then calculated the cells in r²SCAN+rVV10 at one k-point, without spin. A cell counts as relaxed if no force is over 0.15 eV/Å. A learned potential proposes how the ions follow a strain or a field, and directions in which it slides are pinned. That can leave one cell's modulus a fifth too high. The moduli are Voigt's averages, an upper bound. Neighbours are counted within 1.32 times the cation's usual distance to its three nearest anions, and their means are over the cations. The mean bond length averages each kind of bond's median. The formation energy is from the elements' crystals and molecules, whose runs had their own cutoff and k-meshes, with no correction. The electrons' responses are plain r²SCAN's. The spectrum is of independent electrons on a finer mesh, with the empty bands raised by HSE06's shift. Tauc's line is fitted where α is 30,000 to 200,000 per cm, and no gap is given where it ends well below the cells' lowest transitions. The index is at 633 nm, from ε∞ in a finite field, with that spectrum's dispersion.", "check_against_measurements": {"summary": "Against measurements on dense films and bulk glasses of oxides and oxynitrides, this method's mean error, and its root-mean-square error in a change, were: density 1% low and 5% (45 cases); Young's modulus 18% low and 21% (29 cases); index 1% high and 3% (34 cases); dielectric constant κ 3% low and 37% (76 cases); Tauc gap 13% low and 23% (31 cases, and 1 with no value). Over amorphous materials of all sorts, they were 1% high and 2% for 50 bond lengths, and 1% high and 13% for 53 coordination numbers. No formation energy or thermal conductivity was compared.", "properties": {"density": {"bar": "met", "least_change_taken_as_resolved": "12%"}, "Young's modulus": {"bar": "missed, with an error in a change of 21% (23% among films), against a bar of 11% and 64% for predicting no change", "least_change_taken_as_resolved": "26%"}, "refractive index": {"bar": "missed, with an error in a change of 4.1% among films, against a bar of 3.5% and 19% for predicting no change", "least_change_taken_as_resolved": "7%"}, "dielectric constant κ": {"bar": "missed, with an error in a change of 37% (45% among films), against a bar of 15% and 90% for predicting no change", "least_change_taken_as_resolved": "57%"}, "Tauc gap": {"bar": "missed, with an error in a change of 23%, against a bar of 9% and 39% for predicting no change", "least_change_taken_as_resolved": "26%"}, "mean bond length": {"bar": "missed, with an error in a change of 2.7% among films, against a bar of 2% and 22% for predicting no change", "least_change_taken_as_resolved": "4%"}, "mean coordination number": {"bar": "missed, with an error in a change of 13% (15% among films), against a bar of 10% and 69% for predicting no change", "least_change_taken_as_resolved": "17%"}}}, "caution": "Some of these results are doubtful; see the notes after them.", "density_g_per_cm3": {"mean": 2.4, "standard_error": 0.041, "cells": 6}, "youngs_modulus_gpa": {"mean": 98.17, "standard_error": 4.61, "cells": 6}, "refractive_index": {"mean": 1.607, "standard_error": 0.011, "cells": 4}, "static_dielectric_constant": {"mean": 4.654, "standard_error": 0.117, "cells": 4}, "tauc_gap_ev": {"mean": 5.458, "standard_error": 0.259, "cells": 4}, "mean_coordination": {"mean": 3.858, "standard_error": 0.018, "cells": 6}, "mean_bond_length_angstrom": {"mean": 1.639, "standard_error": 0.002, "cells": 6}, "formation_energy_ev_per_atom": {"mean": -2.281, "standard_error": 0.008, "cells": 6}, "reuss_lower_bound_on_youngs_modulus_gpa": 91.891, "neighbours": {"B": {"N": {"number": 1.25, "median_distance_angstrom": 1.448}, "O": {"number": 1.679, "median_distance_angstrom": 1.37}}, "N": {"B": {"number": 0.337, "median_distance_angstrom": 1.448}, "Si": {"number": 2.577, "median_distance_angstrom": 1.736}}, "O": {"B": {"number": 0.177, "median_distance_angstrom": 1.37}, "Si": {"number": 1.846, "median_distance_angstrom": 1.625}}, "Si": {"N": {"number": 1.411, "median_distance_angstrom": 1.736}, "O": {"number": 2.584, "median_distance_angstrom": 1.625}}}, "spectrum": {"note": "Near and below the gap it includes the defect states that so fast a quench leaves.", "photon_energy_ev": [4.5, 5.0, 5.5, 6.0, 6.5, 7.0, 7.5, 8.0, 8.5], "epsilon_2": [0.005, 0.007, 0.04, 0.137, 0.194, 0.348, 0.552, 0.804, 1.039]}, "notes_on_the_results": {"known_limit": "Over the 6 cells of amorphous Si₈₇B₁₃ oxynitride with 28% N, 3 of the 28 B atoms have only two neighbours. The learned potential's fast quench often leaves such atoms, so boron's coordination here, and the properties that depend on it, needn't be a real glass's.", "remarks": ["HSE06's highest filled and lowest empty levels at Γ, which may be a defect's, lie 3.78, 5.28, 5.34, 4.70 eV apart in the cells. It puts the six levels on each side of the gap 0.97 eV further apart, on average, than r²SCAN does.", "Tauc's line is fitted to the cells' mean r²SCAN spectrum of independent electrons, raised by that much, where α is 30,000 to 200,000 cm⁻¹. α first reaches 10,000 cm⁻¹ at 5.65 eV and 100,000 cm⁻¹ at 7.45 eV.", "The cells' own indices are 1.617, 1.580, 1.631, 1.601, and those cells' mean density is 2.395 g/cm³."]}, "run_times": ["melt and quench on the learned potential PET-MAD-S 1.6 (with VASP's single points, to correct its pressure), 6 runs (97 to 100 atoms): 3,587 to 6,885 s each on 4 vCPUs (AMD EPYC).", "r²SCAN+rVV10 relaxation in VASP, 6 runs (97 to 100 atoms): 140 to 792 s each on 16 vCPUs (AMD EPYC, Intel Xeon).", "r²SCAN response to a field in VASP, 4 runs (97 to 100 atoms): 593 to 1,117 s each on 16 vCPUs (AMD EPYC, Intel Xeon).", "r²SCAN response to a field in VASP (again, by damped steps, as the Born charges had missed their sum rule), 2 runs (97 atoms): 839 to 983 s each on 16 vCPUs (AMD EPYC, Intel Xeon).", "r²SCAN+rVV10 force constants in VASP, 4 runs (97 to 100 atoms): 400 to 766 s each on 16 vCPUs (AMD EPYC).", "r²SCAN+rVV10 elastic constants in VASP, 6 runs (97 to 100 atoms): 524 to 1,467 s each on 16 vCPUs (AMD EPYC, Intel Xeon).", "HSE06 levels in VASP, 4 runs (97 to 100 atoms): 55 to 222 s each on 16 vCPUs (AMD EPYC, Intel Xeon).", "r²SCAN optical spectrum in VASP, 4 runs (97 to 100 atoms): 308 to 654 s each on 16 vCPUs (AMD EPYC, Intel Xeon)."]}